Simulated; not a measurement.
{"formula": "Pb5Ge3O11", "space_group": "P3", "property": "the elastic constants, and the bulk, shear and Young's moduli, in a hybrid", "method": {"name": "small strains in a hybrid, starting from the crystal as relaxed in B3LYP", "program": "dft", "run_in": "B3LYP", "as_run": ["The DFT code strained the relaxed crystal in B3LYP. Its stresses are corrected for a coarse k-mesh by runs of r²SCAN."], "in_general": "The crystal is strained slightly along each independent direction, in the hybrid that relaxed it and its own magnetic order. Each cell's atoms are relaxed on a coarse k-mesh, and r²SCAN's change of stress on a fine one corrects for that, except in a magnetic or correlated insulator, or where a strain nearly closes r²SCAN's gap. The moduli are Hill's means at 0 K. The DFT code relaxes the crystal and each strained cell's atoms, and gives the stresses. Our own scripts combine them and fit the constants."}, "notes": ["The DFT code strained the relaxed crystal in B3LYP. Its stresses are corrected for a coarse k-mesh by runs of r²SCAN."], "structure": {"cell": {"a": 10.522, "c": 11.021}, "sites": [["Pb", "1a", 0, 0, 0], ["Pb", "1a", 0, 0, 0.3212], ["Pb", "1a", 0, 0, 0.6346], ["Pb", "1b", "1/3", "2/3", 0.3366], ["Pb", "1b", "1/3", "2/3", 0.6791], ["Pb", "1b", "1/3", "2/3", 0.9935], ["Pb", "3d", 0.3942, 0.0516, 0.5118], ["Pb", "3d", 0.4006, 0.0704, 0.1352], ["Pb", "3d", 0.4012, 0.3315, 0.8566], ["Ge", "3d", 0.0541, 0.7166, 0.1674], ["Ge", "3d", 0.054, 0.3269, 0.8299], ["Ge", "3d", 0.0641, 0.7102, 0.4668], ["O", "3d", 0.0268, 0.6308, 0.315], ["O", "3d", 0.0856, 0.8392, 0.8689], ["O", "3d", 0.1575, 0.5208, 0.8327], ["O", "3d", 0.1736, 0.4184, 0.1465], ["O", "3d", 0.1636, 0.1682, 0.482], ["O", "3d", 0.1913, 0.1461, 0.1583], ["O", "3d", 0.2006, 0.4606, 0.4731], ["O", "3d", 0.2868, 0.0294, 0.6893], ["O", "3d", 0.3578, 0.0925, 0.9364], ["O", "3d", 0.4293, 0.4131, 0.0619], ["O", "3d", 0.4337, 0.4225, 0.5708]], "relaxed_in": "B3LYP", "starting_structure": "a measured one from the Crystallography Open Database"}, "values": {"bulk_modulus_in_GPa": 28, "shear_modulus_in_GPa": 20, "Young's_modulus_in_GPa": 48}, "notes_on_the_results": {"notes": ["Elastic constants in GPa (atoms relaxed under strains of about 1%, x along a and y in the plane of a and b): C₁₁ = 60.2, C₁₂ = 21.3, C₁₃ = 9.1, C₃₃ = 58.4, C₄₄ = 17.1, C₁₄ = 0.1, C₁₅ = −1.7.", "A polycrystal, by Hill's mean: bulk modulus 28.5 GPa, shear modulus 19.7 GPa, Young's modulus 47.9 GPa, Poisson's ratio 0.22.", "Held at the hybrid's lattice and not its own, and with its atoms relaxed, r²SCAN gives a bulk modulus of 21.4 GPa and a shear modulus of 18.0 GPa."]}, "run_times": {"this_calculation": ["r²SCAN relaxation in a fixed cell for the elastic constants, 5 runs (57 atoms, 18 k-points): from 2.9 min to 5.3 min (both of those: 7 steps) on 16 vCPUs, summing to 18 min.", "B3LYP relaxation in a fixed cell for the elastic constants, 4 runs (57 atoms, 3 k-points): from 61 s (6 steps) to 2.7 min (8 steps) on 16 vCPUs, summing to 6.4 min.", "r²SCAN single point for the elastic constants, 4 runs (57 atoms, 3 k-points): 17 to 28 s each on 4 vCPUs (AMD EPYC), summing to 90 s.", "r²SCAN single point for the elastic constants, 4 runs (57 atoms, 18 k-points): 25 to 37 s each on 16 vCPUs, summing to 2.1 min.", "Together these used 7.2 vCPU-hours."]}}